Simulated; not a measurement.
{"stack_from_the_bottom_up": "Ru(0001) | Al3Zr(114)", "subject": "The electrical resistance and the adhesion of a clean, sharp join of two conductors, as at the floor of a via in a chip's wiring.", "series": ["Sharp joins with Ru(0001) (what changes is the other conductor, and with it the match of the lattices)", "Sharp joins with Al3Zr(114) (what changes is the other conductor, and with it the match of the lattices)"], "method": {"structure": "Plane-wave PAW r²SCAN in our DFT code, at 0 K, with a smooth cutoff centred on 450 eV and no spin–orbit coupling. The slab has 260 atoms and 176 Å², with vacuum beyond it and a dipole correction. Its crystals share one plane lattice, at which each bulk was relaxed along the normal. Each lead's outer planes keep that bulk's spacing, and the upper ones move as one block. The rest was relaxed with 6 k-points in the plane and 0.2 eV of Gaussian smearing, without spin.", "search": "The learned potentials PET-MAD-XS and PET-MAD proposed forms, in 360 relaxations and short anneals. Those varied each crystal's translation and twin, and the number of each lead's atoms at its face (by whole formula units), which come from or go to its bulk. 2 of 2 independent searches ended within 0.01 J/m² of PET-MAD's lowest. r²SCAN relaxed 3 forms, and the lowest that kept both leads' crystals whole is given. The faces, their terminations and orientation, and the repeat were chosen, and not searched. The interfaces were kept sharp, so mixing and reaction weren't tried.", "resistance": "Landauer transmission at zero bias between two semi-infinite perfect crystals, from plane-wave PAW DFT in our DFT code, in r²SCAN, PBEsol and LAK (the meta-GGA of Lebeda, Aschebrock and Kümmel), all on one structure. The junction's potential comes from a slab of 496 atoms, with about 15 Å or more of each crystal, k-points that span 38 Å or more, a Gaussian smearing of 0.1 eV and no search for lower electronic states. Each crystal's potential comes from a bulk run of its own. The plane waves fade out smoothly around 450 eV in r²SCAN, 360 eV in PBEsol and 570 eV in LAK. The conductance per area, G, is averaged over the electrons' energies at 300 K, with the atoms at rest, and is summed over 32 inequivalent k-points in r²SCAN, on a fixed mesh of 10×6. With G₁ and G₂ the perfect crystals' ballistic conductances, the specific resistance is 1/G − (1/G₁ + 1/G₂)/2, a formula that takes the arriving electrons' directions to be randomised. 1 fΩ m² is 10⁻¹⁵ Ω m².", "adhesion": "The work of adhesion parts two materials. A bare lead is left with a perfect, pure face, for which any atoms come from or go to its bulk. Each half keeps the stack's plane lattice, and was shaken and relaxed by r²SCAN, with no search for reconstructions. The energies are single points with 10 k-points and 0.15 eV of smearing, extrapolated to none, each with a search for lower electronic states, which tries other magnetic orders in r²SCAN only. PBEsol and RPBE use r²SCAN's structures, scaled evenly to their own mean volume of the two leads."}, "checks_and_errors": {"resistance": "This method missed its lab check. On sharp joins of 27 pairs of elemental metals, the main method differed from the resistances measured in cold, mostly sputtered multilayers by a factor of 1.8 on average, with 16 too high, and several off by over threefold. A magnet counted by a quarter of the sum of its two spins' resistances. Without the 4 pairs that mix most in those samples the mean factor was 1.6. Where two pairs' measurements differ by over 75%, it ordered them rightly 83% of the time. Through a layer of h-BN it was many orders of magnitude under the one measurement, whose transferred sheet may not have been in clean contact. We found no usable measurement for a conducting liner, a residue or a compound's join. As a second code, SIESTA with TBtrans repeated 88 of our smaller junctions in PBEsol, on the same structures and by the same formula. Of those, 53 had a liner or residue, and 81 were drawn at random. It gave no result on 2 more. It hadn't finished 2 more. Our DFT code's whole resistance differed from SIESTA's by a median 1.9%, and by at most 17%.", "adhesion": "Works of adhesion missed our lab check, on 12 similar pairs, nearly all with Cu. Clean cells at 0 K differed from the measurements, most of which were made hot, by 99% of their size on average (10 too high).", "our_tests_of_these_stacks": "In 12 stacks, longer leads with refined k-points moved the resistance by under 4%, but by 9% through graphene. In eight, denser k-points moved the work by under 1%. Relaxing 4 Å more of each lead moved the work by up to 3%, and the resistance by up to 4% in six joins and by 5, 9 and 21% through three crystalline films. In 12 joins drawn at random, a search of twice the effort from another seed found a form over 0.01 J/m² lower once, by 0.02 J/m². Another orientation can change both values far more. ", "limits": "A real join is often rough, mixed or contaminated. A small repeat has no widely spaced misfit dislocations, and fixes the crystals' orientation and strain."}, "layers_in_r²SCAN": {"lower Ru": {"crystal": "hcp", "surface_cells": 28, "principal_strains_in_the_plane_percent": [0.5, -1.1], "strain_along_the_normal_percent": 0.2}, "upper Al3Zr": {"crystal": "D023", "surface_cells": 3, "principal_strains_in_the_plane_percent": [1.1, -0.5], "strain_along_the_normal_percent": -0.1, "least_angle_between_its_closest_rows_and_those_of_the_crystal_below_deg": 13}, "atoms_added_to_the_lower_and_the_upper_lead's_perfect_face": [0, 0]}, "resistance": {"by_method": {"r²SCAN": {"specific_resistance_fOhm_m2": 1.94, "conductance_per_fOhm_m2": 0.2822, "perfect_crystal's_ballistic_conductance_per_fOhm_m2": {"lower Ru": 1.69, "upper Al3Zr": 0.382}, "percent_of_channels_reflected": {"lower Ru": 83.3, "upper Al3Zr": 26.2}, "percent_that_must_reflect_for_want_of_a_channel_at_the_same_wavevector_of_this_cell": {"lower Ru": 77.0, "upper Al3Zr": 0.0}, "change_in_the_resistance_on_every_other_k_point_percent": -0.4}, "PBEsol": {"specific_resistance_fOhm_m2": 1.91, "conductance_per_fOhm_m2": 0.2849, "perfect_crystal's_ballistic_conductance_per_fOhm_m2": {"lower Ru": 1.68, "upper Al3Zr": 0.385}, "percent_of_channels_reflected": {"lower Ru": 83.0, "upper Al3Zr": 26.1}, "percent_that_must_reflect_for_want_of_a_channel_at_the_same_wavevector_of_this_cell": {"lower Ru": 77.0, "upper Al3Zr": 0.0}, "change_in_the_resistance_on_every_other_k_point_percent": -0.8}, "LAK": {"specific_resistance_fOhm_m2": 1.95, "conductance_per_fOhm_m2": 0.2815, "perfect_crystal's_ballistic_conductance_per_fOhm_m2": {"lower Ru": 1.7, "upper Al3Zr": 0.383}, "percent_of_channels_reflected": {"lower Ru": 83.4, "upper Al3Zr": 26.4}, "percent_that_must_reflect_for_want_of_a_channel_at_the_same_wavevector_of_this_cell": {"lower Ru": 77.0, "upper Al3Zr": 0.0}, "change_in_the_resistance_on_every_other_k_point_percent": -0.7}}, "range_across_methods_as_percent_of_their_mean": 1.9, "what_it_adds_to_a_via_of_10_by_10_nm_in_r²SCAN_ohm": 19.4, "specific_resistance_if_the_join_scattered_every_electron_at_random_from_r²SCAN's_leads_fOhm_m2": 1.6}, "adhesion": {"lower Ru | upper Al3Zr": {"work_of_adhesion_J_m2": {"r²SCAN": 3.85, "PBEsol": 4.07, "RPBE": 3.26}, "work_functions_of_the_parted_faces_in_r²SCAN_eV": {"lower half": 4.97, "upper half": 4.26}}}, "other_low_forms": [{"r²SCAN_energy_over_the_given_form_J_m2": 0.016, "r²SCAN_specific_resistance_fOhm_m2": 1.92}], "with_copper_for_comparison": {"Cu(111) | Ru(0001)": {"specific_resistance_fOhm_m2": {"r²SCAN": 1.05, "PBEsol": 1.06, "LAK": 1.04}, "work_of_adhesion_J_m2": {"r²SCAN": 3.33, "PBEsol": 3.56, "RPBE": 2.57}}, "Cu(111) | Al3Zr(114)": {"specific_resistance_fOhm_m2": {"r²SCAN": 1.73, "PBEsol": 1.7, "LAK": 1.74}, "work_of_adhesion_J_m2": {"r²SCAN": 2.69, "PBEsol": 2.88, "RPBE": 2.12}}}, "bonds_and_charges_in_r²SCAN": {"lower Ru | upper Al3Zr": {"spacing_of_the_two_first_layers_A": 2.24, "their_ranges_of_heights_A": [0.32, 0.28], "pairs_of_the_two_materials": {"Ru-Al": {"shortest_A": 2.42, "within_3.19_A": {"per_nm2": 30.7, "mean_A": 2.73}}, "Ru-Zr": {"shortest_A": 2.49, "within_3.48_A": {"per_nm2": 10.8, "mean_A": 2.93}}}, "atoms_at_the_interface": {"lower Ru": {"Ru": {"atoms": 28, "mean_bader_charge_e": -0.58}}, "upper Al3Zr": {"Zr": {"atoms": 6, "mean_bader_charge_e": 1.1}, "Al": {"atoms": 18, "mean_bader_charge_e": 0.53}}}}, "the leads' deeper relaxed planes": {"lower Ru": {"Ru": {"atoms": 56, "mean_bader_charge_e": 0.01}}, "upper Al3Zr": {"Zr": {"atoms": 12, "mean_bader_charge_e": 0.85}, "Al": {"atoms": 36, "mean_bader_charge_e": -0.29}}}, "net_bader_charge_e_per_nm2": {"lower Ru": -8.9, "upper Al3Zr": 8.9}}, "structure": {"about": "The relaxed slab. Its first 56 atoms and its next 48 are perfect crystal, which the lower and the upper lead continue.", "cell_A": [[10.7517, 0.0, 0.0], [4.2758, 16.3825, 0.0], [0.0, 0.0, 34.0]], "atoms_A": [["Ru", -0.003, 0.001, 8.635], ["Ru", 9.44, 2.341, 8.635], ["Ru", 8.131, 4.682, 8.635], ["Ru", 6.822, 7.022, 8.635], ["Ru", 5.512, 9.362, 8.635], ["Ru", 4.203, 11.703, 8.635], ["Ru", 13.646, 14.043, 8.635], ["Ru", 8.061, 0.001, 8.635], ["Ru", 6.752, 2.341, 8.635], ["Ru", 5.443, 4.682, 8.635], ["Ru", 4.134, 7.022, 8.635], ["Ru", 2.825, 9.362, 8.635], ["Ru", 12.267, 11.703, 8.635], ["Ru", 10.958, 14.043, 8.635], ["Ru", 5.373, 0.001, 8.635], ["Ru", 4.064, 2.341, 8.635], ["Ru", 2.755, 4.682, 8.635], ["Ru", 12.197, 7.022, 8.635], ["Ru", 10.888, 9.362, 8.635], ["Ru", 9.579, 11.703, 8.635], ["Ru", 8.27, 14.043, 8.635], ["Ru", 2.685, 0.001, 8.635], ["Ru", 1.376, 2.341, 8.635], ["Ru", 10.819, 4.682, 8.635], ["Ru", 9.51, 7.022, 8.635], ["Ru", 8.2, 9.362, 8.635], ["Ru", 6.891, 11.703, 8.635], ["Ru", 5.582, 14.043, 8.635], ["Ru", 5.611, 15.601, 6.5], ["Ru", 10.778, 1.559, 6.5], ["Ru", 9.469, 3.9, 6.5], ["Ru", 8.159, 6.24, 6.5], ["Ru", 6.85, 8.58, 6.5], ["Ru", 5.541, 10.921, 6.5], ["Ru", 4.232, 13.261, 6.5], ["Ru", 13.675, 15.601, 6.5], ["Ru", 8.09, 1.559, 6.5], ["Ru", 6.781, 3.9, 6.5], ["Ru", 5.472, 6.24, 6.5], ["Ru", 4.162, 8.58, 6.5], ["Ru", 2.853, 10.921, 6.5], ["Ru", 12.296, 13.261, 6.5], ["Ru", 10.987, 15.601, 6.5], ["Ru", 5.402, 1.559, 6.5], ["Ru", 4.093, 3.9, 6.5], ["Ru", 2.784, 6.24, 6.5], ["Ru", 12.226, 8.58, 6.5], ["Ru", 10.917, 10.921, 6.5], ["Ru", 9.608, 13.261, 6.5], ["Ru", 8.299, 15.601, 6.5], ["Ru", 2.714, 1.559, 6.5], ["Ru", 1.405, 3.9, 6.5], ["Ru", 10.847, 6.24, 6.5], ["Ru", 9.538, 8.58, 6.5], ["Ru", 8.229, 10.921, 6.5], ["Ru", 6.92, 13.261, 6.5], ["Zr", 11.063, 15.597, 24.324], ["Zr", 8.212, 4.675, 24.324], ["Zr", 9.638, 10.136, 24.324], ["Al", 1.852, 0.554, 24.376], ["Al", 3.277, 6.014, 24.376], ["Al", 4.702, 11.475, 24.376], ["Al", 7.572, 12.159, 24.38], ["Al", 4.721, 1.237, 24.38], ["Al", 6.147, 6.698, 24.38], ["Al", 8.285, 14.889, 24.38], ["Al", 5.434, 3.967, 24.38], ["Al", 6.859, 9.428, 24.38], ["Al", 13.304, 13.523, 24.38], ["Al", 10.454, 2.601, 24.38], ["Al", 11.879, 8.062, 24.38], ["Al", 14.017, 16.256, 24.381], ["Al", 11.166, 5.334, 24.381], ["Al", 12.591, 10.795, 24.381], ["Al", 10.442, 12.842, 24.385], ["Al", 7.591, 1.92, 24.385], ["Al", 9.016, 7.381, 24.385], ["Zr", 5.506, 14.181, 24.437], ["Zr", 2.656, 3.259, 24.437], ["Zr", 4.081, 8.72, 24.437], ["Zr", 5.988, 2.358, 26.685], ["Zr", 7.413, 7.819, 26.685], ["Zr", 8.839, 13.28, 26.685], ["Al", 1.053, 3.697, 26.737], ["Al", 2.478, 9.158, 26.737], ["Al", 3.903, 14.619, 26.737], ["Al", 6.773, 15.302, 26.742], ["Al", 3.922, 4.381, 26.742], ["Al", 5.348, 9.842, 26.742], ["Al", 3.21, 1.65, 26.742], ["Al", 4.635, 7.111, 26.742], ["Al", 6.06, 12.572, 26.742], ["Al", 8.229, 0.284, 26.741], ["Al", 9.655, 5.745, 26.741], ["Al", 11.08, 11.205, 26.741], ["Al", 8.942, 3.017, 26.743], ["Al", 10.367, 8.478, 26.743], ["Al", 11.792, 13.938, 26.743], ["Al", 9.643, 15.986, 26.746], ["Al", 6.792, 5.064, 26.746], ["Al", 8.217, 10.525, 26.746], ["Zr", 0.431, 0.942, 26.799], ["Zr", 1.857, 6.403, 26.799], ["Zr", 3.282, 11.864, 26.799], ["Ru", 5.614, 15.611, 15.007], ["Ru", 10.779, 1.516, 15.029], ["Ru", 9.487, 3.938, 15.036], ["Ru", 8.178, 6.245, 15.0], ["Ru", 6.905, 8.55, 15.068], ["Ru", 5.593, 10.922, 15.074], ["Ru", 4.192, 13.26, 15.012], ["Ru", 13.671, 15.552, 14.979], ["Ru", 8.144, 1.498, 15.065], ["Ru", 6.764, 3.853, 15.062], ["Ru", 5.46, 6.153, 15.059], ["Ru", 4.256, 8.502, 15.033], ["Ru", 2.856, 10.866, 15.022], ["Ru", 12.196, 13.207, 15.026], ["Ru", 10.995, 15.59, 14.82], ["Ru", 5.444, 1.517, 15.022], ["Ru", 4.022, 3.895, 15.05], ["Ru", 2.806, 6.234, 14.772], ["Ru", 12.306, 8.565, 14.987], ["Ru", 10.87, 10.925, 15.02], ["Ru", 9.576, 13.333, 14.974], ["Ru", 8.331, 15.678, 15.027], ["Ru", 2.705, 1.596, 15.091], ["Ru", 1.398, 3.966, 15.02], ["Ru", 10.916, 6.331, 15.0], ["Ru", 9.595, 8.596, 15.052], ["Ru", 8.229, 10.947, 15.064], ["Ru", 6.89, 13.31, 15.072], ["Ru", 0.0, -0.016, 12.911], ["Ru", 9.44, 2.355, 12.917], ["Ru", 8.12, 4.673, 12.907], ["Ru", 6.826, 7.007, 12.939], ["Ru", 5.551, 9.365, 12.936], ["Ru", 4.216, 11.689, 12.923], ["Ru", 13.624, 14.01, 12.898], ["Ru", 8.09, 0.008, 12.868], ["Ru", 6.772, 2.339, 12.917], ["Ru", 5.444, 4.655, 12.922], ["Ru", 4.182, 7.02, 12.856], ["Ru", 2.865, 9.358, 12.904], ["Ru", 12.276, 11.684, 12.898], ["Ru", 10.94, 14.012, 12.862], ["Ru", 5.366, 0.017, 12.862], ["Ru", 4.075, 2.34, 12.911], ["Ru", 2.741, 4.646, 12.844], ["Ru", 12.195, 7.047, 12.837], ["Ru", 10.911, 9.374, 12.923], ["Ru", 9.556, 11.714, 12.919], ["Ru", 8.231, 14.067, 12.923], ["Ru", 2.685, 0.026, 12.913], ["Ru", 1.372, 2.347, 12.942], ["Ru", 10.814, 4.693, 12.914], ["Ru", 9.513, 7.026, 12.893], ["Ru", 8.207, 9.365, 12.945], ["Ru", 6.884, 11.721, 12.914], ["Ru", 5.562, 14.04, 12.887], ["Ru", 5.612, 15.606, 10.78], ["Ru", 10.78, 1.56, 10.788], ["Ru", 9.468, 3.902, 10.776], ["Ru", 8.158, 6.241, 10.78], ["Ru", 6.861, 8.577, 10.786], ["Ru", 5.549, 10.918, 10.782], ["Ru", 4.227, 13.251, 10.773], ["Ru", 13.681, 15.59, 10.765], ["Ru", 8.098, 1.566, 10.77], ["Ru", 6.783, 3.895, 10.776], ["Ru", 5.49, 6.227, 10.767], ["Ru", 4.183, 8.59, 10.765], ["Ru", 2.864, 10.917, 10.771], ["Ru", 12.296, 13.246, 10.762], ["Ru", 10.989, 15.6, 10.76], ["Ru", 5.407, 1.569, 10.768], ["Ru", 4.1, 3.889, 10.769], ["Ru", 2.791, 6.24, 10.752], ["Ru", 12.237, 8.598, 10.76], ["Ru", 10.911, 10.92, 10.784], ["Ru", 9.589, 13.26, 10.768], ["Ru", 8.29, 15.602, 10.769], ["Ru", 2.711, 1.563, 10.784], ["Ru", 1.389, 3.892, 10.763], ["Ru", 10.839, 6.24, 10.764], ["Ru", 9.539, 8.588, 10.792], ["Ru", 8.227, 10.919, 10.789], ["Ru", 6.914, 13.262, 10.778], ["Zr", 2.748, 6.147, 17.263], ["Zr", 4.192, 11.632, 17.315], ["Zr", 1.337, 0.675, 17.343], ["Al", 8.467, 7.545, 17.158], ["Al", 10.331, 12.839, 17.268], ["Al", 6.985, 2.122, 17.175], ["Al", 9.989, 2.7, 17.171], ["Al", 11.247, 8.033, 17.188], ["Al", 13.145, 13.855, 17.155], ["Al", 10.77, 5.206, 17.155], ["Al", 12.18, 10.877, 17.167], ["Al", 9.234, 0.195, 17.237], ["Al", 5.101, 4.211, 17.272], ["Al", 6.32, 9.628, 17.303], ["Al", 7.885, 14.737, 17.266], ["Al", 5.64, 7.045, 17.353], ["Al", 7.207, 12.141, 17.271], ["Al", 4.242, 1.233, 17.252], ["Al", 2.416, 3.301, 17.257], ["Al", 3.272, 8.948, 17.196], ["Al", 5.14, 14.289, 17.177], ["Zr", 7.9, 4.802, 17.37], ["Zr", 9.34, 10.193, 17.435], ["Zr", 10.726, 15.662, 17.334], ["Zr", 12.647, 9.295, 19.601], ["Zr", 14.152, 14.802, 19.592], ["Zr", 11.282, 3.812, 19.585], ["Al", 7.71, 10.648, 19.664], ["Al", 9.167, 16.085, 19.642], ["Al", 6.311, 5.209, 19.669], ["Al", 9.214, 5.854, 19.619], ["Al", 10.655, 11.318, 19.664], ["Al", 7.75, 0.413, 19.626], ["Al", 9.897, 8.58, 19.652], ["Al", 11.388, 14.066, 19.627], ["Al", 8.477, 3.128, 19.608], ["Al", 4.14, 7.253, 19.666], ["Al", 5.6, 12.684, 19.682], ["Al", 2.751, 1.762, 19.697], ["Al", 4.837, 9.959, 19.68], ["Al", 6.337, 15.406, 19.664], ["Al", 3.463, 4.501, 19.668], ["Al", 12.05, 6.521, 19.653], ["Al", 13.502, 12.033, 19.683], ["Al", 10.625, 1.104, 19.683], ["Zr", 7.116, 7.904, 19.71], ["Zr", 8.6, 13.317, 19.706], ["Zr", 5.687, 2.433, 19.707], ["Zr", 11.873, 12.455, 21.939], ["Zr", 9.012, 1.539, 21.93], ["Zr", 10.436, 6.985, 21.929], ["Al", 6.927, 13.792, 21.996], ["Al", 4.067, 2.871, 22.004], ["Al", 5.483, 8.338, 22.0], ["Al", 8.38, 9.004, 22.027], ["Al", 9.829, 14.476, 22.006], ["Al", 6.963, 3.556, 22.011], ["Al", 9.105, 11.742, 22.023], ["Al", 6.252, 0.818, 22.01], ["Al", 7.673, 6.278, 22.018], ["Al", 3.362, 10.374, 22.045], ["Al", 4.803, 15.836, 22.031], ["Al", 1.937, 4.906, 22.028], ["Al", 4.086, 13.116, 22.041], ["Al", 1.227, 2.191, 22.043], ["Al", 2.642, 7.643, 22.032], ["Al", 11.268, 9.687, 22.053], ["Al", 12.694, 15.16, 22.037], ["Al", 9.837, 4.231, 22.036], ["Zr", 6.328, 11.03, 22.092], ["Zr", 3.487, 0.107, 22.09], ["Zr", 4.897, 5.574, 22.084]]}, "run_times": ["r²SCAN relaxation of a bulk crystal, in our DFT code (2 atoms): 7 s on 8 vCPUs (AMD EPYC).", "r²SCAN relaxation of a bulk crystal, in our DFT code (8 atoms): 35 s on 16 vCPUs (AMD EPYC).", "r²SCAN relaxation of the bulk crystals on their common plane lattice, in our DFT code (8 atoms): 122 s on 16 vCPUs (AMD EPYC).", "search for the stack's forms with the learned potentials PET-MAD-XS and PET-MAD, 2 runs (260 atoms): 1,007 to 1,300 s each on 16 vCPUs (AMD EPYC, Intel Xeon).", "r²SCAN relaxation of the stack, in our DFT code, 3 runs (260 atoms): 27 to 37 s each on one H100.", "r²SCAN single point, in our DFT code, 4 runs (120 to 260 atoms): 38 to 128 s each on one H100.", "r²SCAN relaxation of one of the parted halves, in our DFT code, 2 runs (120 to 140 atoms): 13 to 14 s each on one H100.", "PBEsol relaxation of a bulk crystal, in our DFT code (2 atoms): 10 s on 8 vCPUs (AMD EPYC).", "PBEsol relaxation of a bulk crystal, in our DFT code (8 atoms): 45 s on 16 vCPUs (AMD EPYC).", "PBEsol single point, in our DFT code, 3 runs (120 to 260 atoms): 23 to 56 s each on one H100.", "RPBE relaxation of a bulk crystal, in our DFT code (2 atoms): 7 s on 8 vCPUs (AMD EPYC).", "RPBE relaxation of a bulk crystal, in our DFT code (8 atoms): 52 s on 16 vCPUs (Intel Xeon).", "RPBE single point, in our DFT code, 3 runs (120 to 260 atoms): 24 to 59 s each on one H100.", "r²SCAN transmission in our DFT code, 2 runs (496 atoms): 711 to 716 s each on one H100.", "PBEsol transmission in our DFT code (496 atoms): 527 s on one H100.", "LAK transmission in our DFT code (496 atoms): 1,031 s on one H100."]}